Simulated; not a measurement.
{"material": "amorphous SiO₂/largely crystalline HfO₂ with an oxide layer of Te", "family": "dipole layers between amorphous silica and largely crystalline hafnia", "design": {"dopant": "Te", "codopant": null, "share": 50}, "added_cations_1e14_per_cm2": {"Te": 7.26}, "method": "Learned potentials made this structure. NEP89 quenched the two films, and PET-MAD relaxed them, and then, with every mass set to 25 u, melted the middle of the stack at 5000 K, held it at 3200 K for 4.5 ps, cooled it to 1400 K in 9 ps and then to 100 K, and relaxed it. r²SCAN at 500 eV (PAW, Γ point, dipole correction) then relaxed it for up to 12 steps, towards 0.12 eV/Å. Atoms tagged 0 stayed where the potentials put them, and those tagged 2 moved as one body. The undoped stacks' and crystalline oxides' values were calculated beforehand in the DFT code, with the same PAW files. A threshold shift is the vacuum step of a blank, which is the same stack with a layer of HfO₂, less this stack's.", "check_against_measurements": "This method missed its check: for six elements, differences between mean shifts were 0.32 V off, where 0.25 was allowed and predicting no change gives 0.44. That supports a large change's direction, and not its size. The other quantities are unchecked. No measured shift was compared for Te.", "limits": "There is no silicon channel, gate metal or fixed charge, and the layer was put at the interface by hand. The potentials have no explicit long-range electrostatics. PET-MAD's energies favour large dipoles more than r²SCAN's do, so it probably exaggerates differences between layers. The slab's free faces can set its gap. The melt's height is fixed by an assumed volume for each oxide, which the added thickness mostly repeats.", "note": "This is one small glass. Its step scatters from glass to glass by 0.6 to 1.2 V, depending on the layer, so only the mean of many is a prediction. A state's shares are as the DFT code divides it among the atoms, and another division would give other shares.", "zero_of_the_shifts": "The blank only adds HfO₂ to HfO₂, which should shift nothing, yet its vacuum step lies 0.26 ± 0.05 V from that of the stack with no layer, for an unknown cause. So the zero of these shifts is unsure by about that much, and those from the blank were mostly more negative than the measured ones.", "threshold_shift_of_all_cells_V": {"mean": -0.907, "standard_error": 0.072, "cells": 128, "mean_from_the_stack_with_no_layer": -0.642}, "r2SCAN": {"vacuum_step_hafnia_less_silica_eV": -1.316, "slab_gap_eV": 3.47, "highest_filled_state_shares": {"O": 0.77, "Si": 0.01, "Hf": 0.01, "Te": 0.21}, "lowest_empty_state_shares": {"O": 0.46, "Si": 0.01, "Hf": 0.05, "Te": 0.49}, "threshold_shift_V": -0.268, "largest_force_left_eV_per_angstrom": 0.092, "dopants": {"Te": {"effective_coordination_number": 3.39, "oxygen_bond_angstrom": 1.936, "share_of_its_oxygens_on_Si": 0.22, "share_of_its_oxygens_on_Hf": 0.57}}, "Si_O_Si_bridges": 45, "oxygens_on_one_Si": 6, "O_O_bonds": 0}, "structure_from_the_learned_potentials": {"cell_angstrom": [10.5, 10.5, 30.0], "elements": "O O Si O O O O Si O O O Si O O O Si O Si Si O O O O O O O Si O Si Si O O O Si O O Si O Si O Si O O O O Si O O Si O Si O O O O Si O O Si O O Si Si O O Si Si O Si Si O O O Hf O Hf O Hf Hf Hf Hf Hf O O O O O Hf O O O O O O O Hf O Hf O Hf O Hf O O Hf O Hf O Hf O O O Hf O O O O Hf O O O O O Hf O Hf Hf O O O Hf O Hf O O O O Hf O Hf O O O O O O Te O O Te O Te Te O O O O O O Te O Te Te O O Te O O", "tags": "011101100111100111110100110110010101000001100110000011000111101100001101111222121222221211121211222122211122121111222122121211211211111122222121111111111111111111111111", "positions_angstrom": [[8.967, 6.445, 8.232], [10.027, 10.232, 13.129], [3.299, 3.836, 11.477], [4.951, 6.81, 9.766], [9.405, 0.626, 8.118], [8.951, 7.257, 19.005], [9.289, 4.854, 10.405], [9.169, 3.607, 6.364], [5.308, 5.463, 5.405], [9.294, 1.978, 14.449], [0.488, 8.264, 17.247], [7.492, 7.312, 11.818], [3.836, 8.091, 11.742], [7.286, 8.563, 7.996], [1.901, 3.538, 7.645], [0.653, 0.218, 12.069], [8.149, 10.474, 10.285], [2.067, 4.375, 9.01], [9.547, 10.341, 9.512], [2.769, 9.349, 9.636], [4.008, 9.13, 7.485], [3.69, 4.641, 9.063], [6.119, 5.39, 7.837], [0.86, 5.498, 8.906], [3.495, 0.372, 11.473], [7.413, 8.879, 12.294], [3.455, 10.267, 8.481], [2.737, 1.911, 15.002], [2.963, 9.357, 11.242], [6.698, 5.622, 6.286], [3.082, 10.198, 5.323], [0.168, 0.406, 10.522], [2.336, 0.606, 7.657], [7.31, 10.378, 11.638], [7.866, 4.524, 5.938], [1.215, 1.628, 12.571], [9.377, 0.523, 6.492], [7.292, 7.122, 5.93], [1.704, 3.716, 6.043], [3.676, 7.601, 5.19], [1.979, 0.696, 6.062], [1.589, 9.381, 12.08], [8.209, 3.854, 12.754], [3.804, 6.419, 7.369], [4.608, 0.813, 9.003], [8.264, 3.263, 14.254], [7.761, 0.866, 12.815], [8.884, 2.026, 6.039], [8.414, 7.812, 8.907], [9.402, 3.874, 7.949], [4.685, 5.792, 8.56], [0.396, 0.261, 5.914], [2.002, 3.674, 10.478], [3.856, 5.359, 11.634], [2.661, 4.949, 5.48], [9.754, 5.168, 8.854], [0.123, 4.007, 5.681], [8.686, 6.415, 12.438], [8.845, 0.473, 13.945], [6.034, 6.69, 12.184], [7.65, 7.38, 10.234], [7.172, 8.71, 6.362], [9.33, 4.901, 12.063], [4.443, 2.755, 10.992], [8.358, 9.813, 5.993], [4.127, 9.036, 5.869], [3.829, 6.07, 5.787], [2.122, 2.226, 5.486], [4.64, 6.732, 11.355], [4.62, 1.186, 10.636], [5.762, 9.239, 5.696], [9.709, 8.755, 9.183], [0.272, 4.493, 21.034], [7.107, 3.272, 19.59], [3.852, 6.082, 16.885], [3.768, 9.516, 23.276], [0.267, 5.635, 24.756], [2.015, 1.68, 24.379], [0.189, 8.539, 19.298], [7.264, 4.272, 23.286], [5.467, 6.091, 20.678], [2.017, 6.932, 24.384], [9.006, 5.683, 22.804], [7.268, 8.08, 24.81], [9.004, 0.432, 22.792], [0.266, 8.078, 24.806], [5.25, 2.24, 19.734], [0.266, 4.269, 23.281], [3.776, 10.063, 21.0], [0.198, 9.786, 21.136], [7.33, 1.785, 20.986], [5.519, 8.402, 22.995], [8.326, 10.069, 15.139], [2.015, 5.682, 22.8], [0.29, 7.064, 20.76], [7.247, 8.514, 19.265], [7.264, 2.827, 24.808], [7.266, 9.518, 23.276], [9.013, 3.156, 22.992], [8.962, 6.009, 20.674], [9.015, 8.402, 22.992], [0.265, 9.517, 23.277], [7.26, 0.385, 24.75], [0.245, 4.547, 12.7], [3.832, 8.74, 19.133], [7.254, 7.111, 20.86], [9.012, 1.682, 24.378], [5.514, 3.156, 22.994], [1.91, 0.585, 20.7], [5.517, 5.684, 22.802], [6.833, 2.662, 14.838], [4.038, 3.308, 17.238], [1.789, 6.263, 17.13], [4.977, 0.9, 15.936], [3.768, 0.382, 24.749], [2.018, 3.153, 22.989], [0.266, 2.826, 24.801], [8.987, 0.596, 20.657], [5.513, 0.433, 22.79], [3.766, 8.077, 24.806], [7.265, 4.577, 21.192], [2.016, 8.403, 22.992], [3.714, 7.225, 20.883], [5.518, 6.931, 24.388], [8.939, 7.231, 15.653], [3.8, 3.614, 19.217], [5.514, 1.678, 24.379], [7.295, 9.749, 21.101], [3.729, 4.615, 21.101], [0.258, 0.385, 24.748], [5.656, 0.581, 20.724], [5.615, 4.726, 19.217], [2.108, 6.044, 20.614], [2.118, 7.372, 18.905], [6.659, 6.195, 15.83], [2.552, 2.142, 19.716], [7.263, 5.636, 24.766], [9.015, 6.933, 24.388], [3.763, 2.825, 24.808], [3.766, 4.269, 23.283], [2.013, 0.43, 22.796], [8.926, 4.51, 19.274], [3.766, 5.635, 24.758], [2.174, 4.578, 15.668], [0.201, 1.834, 20.841], [8.86, 4.393, 15.251], [0.013, 3.263, 19.468], [1.727, 7.197, 15.266], [6.826, 2.922, 17.523], [6.754, 1.442, 16.379], [7.119, 8.667, 17.212], [1.381, 2.991, 13.978], [3.054, 0.624, 16.532], [3.7, 9.377, 17.233], [9.026, 9.792, 19.128], [5.646, 9.967, 19.111], [8.946, 2.078, 19.131], [1.842, 9.865, 19.172], [1.829, 10.078, 15.39], [0.547, 8.624, 15.378], [10.472, 5.442, 17.078], [8.588, 5.576, 16.727], [4.067, 4.551, 15.815], [5.911, 0.473, 11.219], [5.451, 7.466, 19.108], [7.113, 8.023, 15.485], [2.182, 4.893, 18.909], [2.915, 3.578, 13.034]]}, "structure_after_r2SCAN": {"cell_angstrom": [10.5, 10.5, 30.0], "elements": "O O Si O O O O Si O O O Si O O O Si O Si Si O O O O O O O Si O Si Si O O O Si O O Si O Si O Si O O O O Si O O Si O Si O O O O Si O O Si O O Si Si O O Si Si O Si Si O O O Hf O Hf O Hf Hf Hf Hf Hf O O O O O Hf O O O O O O O Hf O Hf O Hf O Hf O O Hf O Hf O Hf O O O Hf O O O O Hf O O O O O Hf O Hf Hf O O O Hf O Hf O O O O Hf O Hf O O O O O O Te O O Te O Te Te O O O O O O Te O Te Te O O Te O O", "tags": "011101100111100111110100110110010101000001100110000011000111101100001101111222121222221211121211222122211122121111222122121211211211111122222121111111111111111111111111", "positions_angstrom": [[8.967, 6.445, 8.232], [9.928, 10.538, 13.005], [3.315, 3.846, 11.469], [4.938, 6.834, 9.75], [9.405, 0.626, 8.118], [8.632, 7.685, 19.02], [9.289, 4.857, 10.393], [9.169, 3.607, 6.364], [5.308, 5.463, 5.405], [9.141, 2.204, 14.44], [0.038, 8.689, 17.234], [7.502, 7.337, 11.81], [3.774, 8.067, 11.752], [7.286, 8.563, 7.996], [1.901, 3.538, 7.645], [0.667, 0.345, 12.015], [8.33, 10.621, 10.475], [2.07, 4.376, 9.007], [9.601, 10.384, 9.532], [2.771, 9.375, 9.66], [4.008, 9.13, 7.485], [3.696, 4.635, 9.053], [6.119, 5.39, 7.837], [0.86, 5.498, 8.906], [3.577, 0.344, 11.52], [7.455, 8.895, 12.296], [3.455, 10.267, 8.481], [2.84, 2.019, 14.915], [2.946, 9.375, 11.272], [6.698, 5.622, 6.286], [3.082, 10.198, 5.323], [0.324, 0.456, 10.421], [2.336, 0.606, 7.657], [7.335, 10.418, 11.704], [7.866, 4.524, 5.938], [1.29, 1.738, 12.507], [9.377, 0.523, 6.492], [7.292, 7.122, 5.93], [1.704, 3.716, 6.043], [3.676, 7.601, 5.19], [1.979, 0.696, 6.062], [1.574, 9.486, 12.127], [8.105, 3.93, 12.664], [3.804, 6.419, 7.369], [4.608, 0.813, 9.003], [8.103, 3.468, 14.211], [7.519, 0.852, 13.003], [8.884, 2.026, 6.039], [8.414, 7.812, 8.907], [9.402, 3.874, 7.949], [4.685, 5.792, 8.56], [0.396, 0.261, 5.914], [2.012, 3.682, 10.477], [3.895, 5.359, 11.597], [2.661, 4.949, 5.48], [9.754, 5.168, 8.854], [0.123, 4.007, 5.681], [8.71, 6.448, 12.411], [8.792, 0.665, 13.981], [6.034, 6.737, 12.168], [7.636, 7.386, 10.224], [7.172, 8.71, 6.362], [9.292, 4.924, 12.037], [4.444, 2.736, 11.021], [8.358, 9.813, 5.993], [4.127, 9.036, 5.869], [3.829, 6.07, 5.787], [2.122, 2.226, 5.486], [4.64, 6.752, 11.341], [4.652, 1.173, 10.635], [5.762, 9.239, 5.696], [9.678, 8.784, 9.222], [-0.037, 4.941, 21.026], [6.803, 3.714, 19.589], [3.648, 6.319, 16.966], [3.447, 9.999, 23.267], [-0.055, 6.118, 24.747], [1.694, 2.163, 24.37], [-0.137, 8.975, 19.24], [6.942, 4.755, 23.277], [5.157, 6.533, 20.66], [1.695, 7.415, 24.375], [8.685, 6.165, 22.796], [6.947, 8.563, 24.802], [8.683, 0.915, 22.784], [-0.055, 8.561, 24.798], [4.96, 2.67, 19.715], [-0.056, 4.752, 23.272], [3.462, 10.504, 21.0], [-0.126, 10.244, 21.124], [7.014, 2.233, 20.981], [5.198, 8.885, 22.986], [8.504, 10.214, 15.22], [1.694, 6.164, 22.792], [-0.001, 7.512, 20.722], [6.936, 8.936, 19.246], [6.942, 3.31, 24.8], [6.944, 10.001, 23.267], [8.691, 3.639, 22.984], [8.655, 6.459, 20.659], [8.694, 8.885, 22.983], [-0.056, 10.0, 23.269], [6.939, 0.868, 24.742], [0.183, 4.511, 12.709], [3.523, 9.162, 19.116], [6.934, 7.564, 20.854], [8.69, 2.164, 24.37], [5.193, 3.638, 22.986], [1.593, 1.003, 20.693], [5.196, 6.167, 22.794], [6.668, 2.944, 14.826], [3.707, 3.623, 17.251], [1.593, 6.566, 17.126], [4.892, 1.232, 16.234], [3.446, 0.865, 24.74], [1.696, 3.636, 22.981], [-0.055, 3.308, 24.793], [8.67, 1.039, 20.646], [5.192, 0.916, 22.782], [3.445, 8.56, 24.798], [6.946, 5.04, 21.179], [1.695, 8.885, 22.983], [3.391, 7.688, 20.853], [5.196, 7.414, 24.38], [8.734, 7.526, 15.556], [3.504, 4.025, 19.221], [5.193, 2.161, 24.37], [6.976, 10.205, 21.092], [3.421, 5.07, 21.095], [-0.063, 0.868, 24.74], [5.34, 1.012, 20.709], [5.302, 5.155, 19.212], [1.797, 6.487, 20.599], [1.834, 7.766, 18.831], [6.459, 6.594, 15.75], [2.272, 2.565, 19.76], [6.942, 6.118, 24.758], [8.694, 7.416, 24.379], [3.442, 3.308, 24.8], [3.445, 4.752, 23.274], [1.692, 0.913, 22.787], [8.632, 4.94, 19.281], [3.445, 6.118, 24.749], [2.034, 4.885, 15.53], [-0.114, 2.286, 20.837], [8.662, 4.695, 15.116], [-0.299, 3.698, 19.463], [1.764, 7.776, 15.512], [6.559, 3.38, 17.502], [6.617, 1.85, 16.451], [6.901, 9.017, 17.189], [1.345, 3.083, 13.919], [2.836, 1.052, 16.611], [3.389, 9.777, 17.174], [8.704, 10.235, 19.121], [5.323, 10.388, 19.097], [8.633, 2.517, 19.129], [1.548, 10.27, 19.165], [1.257, 10.696, 15.69], [0.369, 9.022, 15.416], [10.256, 5.806, 16.961], [8.372, 5.887, 16.578], [3.895, 4.852, 15.839], [5.983, 0.45, 11.092], [5.136, 7.888, 19.086], [6.965, 8.416, 15.454], [1.867, 5.282, 18.929], [2.873, 3.703, 13.029]]}, "run_times": ["melt and quench of 2 cells with the learned potential PET-MAD, 64 runs (168 atoms): 2,813 to 6,024 s each on 4 vCPUs (AMD EPYC, Intel Xeon).", "r²SCAN relaxation, 128 runs (168 atoms): 122 to 810 s each on 16 vCPUs (AMD EPYC, Intel Xeon).", "HSE06 single point, 4 runs (168 atoms): 427 to 714 s each on 16 vCPUs (AMD EPYC, Intel Xeon)."]}